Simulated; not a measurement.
{"formula": "Ta3VMo", "space_group": "C2/m", "property": "relaxed structure and formation energy", "method": {"name": "r²SCAN", "program": "dft", "known_error": "On magnetic metals in our tests, it missed measured formation enthalpies by 0.08 eV per atom and volumes by 2% on average. Its competing phases and elements may have used any of our builds. Put on one zero, their energies agreed within 0.13 meV per atom in nine of ten, but about one magnetic run in fifty ended in another state."}, "notes": ["A learned potential took the relaxation's first steps, and DFT finished it. No distortion of lower symmetry was looked for, except any that an order of spins or orbitals brings, so the crystal may be unstable against one.", "The values with spin–orbit coupling rest on a further run, with no atom moved and the spins started along c. All the others leave it out.", "The hull is built from a list of measured and predicted phases of these elements, in the same method. Most of those were relaxed by a learned potential and then loosely by DFT, which in a few left the potential's cell as it was.", "In our tests the cohesive energies of 22 transition metals missed by 0.4 eV per atom on average, and a compound carries its elements' errors in proportion.", "The states at the Fermi level are averaged over about 0.1 eV.", "A label such as Ta1 counts that element's sites, in the structure's order.", "The formation energy is relative to bcc Ta, bcc V and bcc Mo.", "Our list of phases has no other structure of this formula, so none was compared.", "r²SCAN can give a metal moments that are too large, or that the real one lacks, and can choose the wrong order."], "values": {"formation_energy_eV_per_atom": -0.091, "energy_above_hull_meV_per_atom": 48, "cohesive_energy_eV_per_atom": 6.93, "band_gap_eV": 0.0, "states_at_fermi_level_per_eV_per_atom": 0.8, "unenhanced_sommerfeld_coefficient_mJ_per_K2_per_mol_of_atoms": 1.9, "density_g_per_cm3": 13.67, "volume_Å3_per_atom": 16.75, "magnetic_order": "antiferromagnetic", "kind_of_order_is_decided_in_this_method": true, "net_moment_μB_per_formula_unit": 0.0, "formation_energy_with_spin_orbit_eV_per_atom": -0.098, "band_gap_with_spin_orbit_eV": 0.0, "states_at_fermi_level_with_spin_orbit_per_eV_per_atom": 0.81, "dimensions_of_bonding": 3, "is_polar": false, "nearest_neighbours_Å": {"V–V": 2.63, "Ta–Mo": 2.69}, "neighbours": {"Ta1": "2 Mo at 2.69 and 3.33 Å, 4 V (2 at 2.74 and 2 at 3.19 Å) and 8 Ta at 2.78 to 3.21 Å", "Ta2": "4 Mo (2 at 2.77, 1 at 2.78 and 1 at 2.83 Å), 3 V (2 at 2.82 and 1 at 2.83 Å) and 7 Ta at 2.88 to 3.20 Å", "Ta3": "3 Mo (1 at 2.74 and 2 at 2.76 Å), 3 V (1 at 2.77, 1 at 2.84 and 1 at 3.27 Å) and 8 Ta at 2.87 to 3.21 Å", "V": "1 V at 2.63 Å, 10 Ta (7 at 2.74 to 2.84 and 3 at 3.19 to 3.27 Å) and 3 Mo (2 at 3.25 and 1 at 3.26 Å)", "Mo": "9 Ta (8 at 2.69 to 2.83 and 1 at 3.33 Å), 3 V (2 at 3.25 and 1 at 3.26 Å) and 2 Mo at 3.26 Å"}, "lowest_mixture_of_other_formulas": [{"formula": "Ta5Mo2", "space_group": "C2/m", "share_of_atoms": 0.7, "formation_energy_eV_per_atom": -0.141, "structure_is_from": "Alexandria"}, {"formula": "TaV2", "space_group": "P6_3/mmc", "share_of_atoms": 0.3, "formation_energy_eV_per_atom": -0.136, "structure_is_by_analogy": true}], "energy_above_that_mixture_meV_per_atom": 48}, "structure": {"cell": {"a": 13.261, "b": 4.547, "c": 5.607, "beta": 97.6}, "sites": [["Ta", "4i", 0.0065, 0, 0.2543], ["Ta", "4i", 0.202, 0, 0.6513], ["Ta", "4i", 0.395, 0, 0.0471], ["V", "4i", 0.4049, 0, 0.5433], ["Mo", "4i", 0.1994, 0, 0.1548]], "relaxed_in": "r²SCAN", "before_relaxation": {"source": "a calculated one from the Alexandria database", "space_group": "C2/m", "cell": {"a": 13.279, "b": 4.567, "c": 5.609, "beta": 97.51}, "sites": [["Ta", "4i", 0.006, 0, 0.2552], ["Ta", "4i", 0.202, 0, 0.6498], ["Ta", "4i", 0.396, 0, 0.0467], ["V", "4i", 0.4074, 0, 0.5416], ["Mo", "4i", 0.1995, 0, 0.1544]]}}, "notes_on_the_results": {"notes": ["The TaV₂ in the mixture lies 15 meV per atom below a measured form, which is in space group Fd-3m (COD 1527465)."]}, "run_times": {"relaxation_and_ground_state": ["The learned potential PET-OMat, first guess at the structure, which DFT may not use (10 atoms): 9 s on 4 vCPUs (AMD EPYC).", "r²SCAN single point, 2 runs (10 atoms): 17 s (192 k-points, light settings) and 18 s (60 k-points, spin-polarised) on 4 vCPUs (AMD EPYC).", "r²SCAN single point, 22 runs (spin-polarised): from 9 s (10 atoms, 192 k-points, light settings) to 68 s (20 atoms, 288 k-points) on 16 vCPUs (AMD EPYC), summing to 8.8 min.", "r²SCAN relaxation, 8 runs (spin-polarised): from 25 s (10 atoms, 240 k-points, 6 steps) to 1.7 min (20 atoms, 144 k-points, 6 steps) on 16 vCPUs (AMD EPYC), summing to 6.7 min.", "r²SCAN single point with band energies (20 atoms, 288 k-points, bands at 358 k-points, spin-polarised): 1.9 min on 16 vCPUs (AMD EPYC).", "r²SCAN single point with density of states (20 atoms, 60 k-points, 480-point k-mesh for the density of states, spin-polarised): 46 s on 16 vCPUs (AMD EPYC).", "r²SCAN+SOC single point with density of states (20 atoms, 60 k-points, 480-point k-mesh for the density of states): 4.0 min on 16 vCPUs (AMD EPYC).", "Together these used 6.0 vCPU-hours."]}}